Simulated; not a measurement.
{"reaction": "[La(SiH3)3]2 → 2 La(SiH3)3", "what": "Splitting the dimer of tris(silyl)lanthanum, in the gas", "ligands": {"SiH3": "silyl"}, "about": "Each species is calculated as one uncharged molecule in vacuum, in its lowest form found, whatever its form in a real solid, liquid or vapour. Molecules are chosen to fill series, and some have never been made.", "series": ["Splitting the dimer of M(SiH3)3, in the gas", "Splitting the dimer of LaZ3, in the gas"], "method": {"program": "The DFT code, in Gaussian basis sets, with all electrons and scalar relativity (X2C).", "structures": "Shapes, conformers and spins were searched with the learned potential OrbMol-v2. The lowest few of each spin were then relaxed in PBE0-D3(BJ), which also gave the harmonic vibrations. That used x2c-TZVPPall on C and H, and the energies' basis on other atoms.", "energies": "Single points on those structures, each with a search for lower electronic states, in x2c-TZVPPall (quadruple zeta from K on) with added diffuse functions, and with no counterpoise correction. Open shells are unrestricted, and so is a singlet where that lowers it. Each species has the spin that is lowest in ωB97M-V, which is the main method. ωB97M(2) is a double hybrid.", "CCSD(T)": "On restricted Hartree–Fock orbitals, in x2c-TZVPPall, plus MP2's change on going to x2c-QZVPPall with added diffuse functions. Hf to Hg instead have cc-pwCVTZ-PP and cc-pwCVQZ-PP, with core potentials. The valence is correlated, with any shells just under it, and the rest is frozen. It isn't extrapolated to a complete basis.", "thermal_terms": "An ideal gas at 1 bar, of rigid rotors with PBE0-D3(BJ)'s unscaled harmonic vibrations. The entropy of modes under about 100 cm⁻¹ is damped by Grimme's formula. Only one conformer counts, so entropies and free energies of floppy molecules are rough. All the methods share these terms, and the spin–orbit shift.", "charges_and_bond_orders": "Intrinsic charges and spin populations come from the DFT code's own form of intrinsic atomic orbitals, and bond orders are Wiberg–Mayer indices in similar orbitals.", "spin_orbit_coupling": "Its shift is that of self-consistent two-component PBE0, in a triple-zeta basis with spin–orbit core potentials on heavy atoms. A light degenerate radical has its first-order lowering instead, and a free F, Cl or Br atom has its hydride's shift plus that lowering (an atom's from the DFT code's built-in PBE atom)."}, "check_against_measurements": "This reaction counts as unchecked, as the check had too few cases like it. On 20 measured enthalpies of splitting dimers (halides of Li, Na, K, Al, Ga, In, Sn and Fe, and Al2Me6), ωB97M-V is off by a mean of 5 kJ/mol (3.1%), and passes the marks that were set beforehand.", "check_of_the_search": "Of 139 random reactions that were searched again, with 2.5 times the effort and other random starts, 0 of 263 species and 2 of 32 saddles came out over 4 kJ/mol lower. The largest fall in a barrier was 41 kJ/mol (13%). The reaction enthalpies moved by a mean of 0.1 kJ/mol (0.04%). That leaves out 1 whose repeat hadn't ended.", "doubts": ["Some of these results are doubtful; see the notes after them."], "products_less_reactants": {"enthalpy_at_298_K_kJ_per_mol": {"ωB97M-V": 346.1, "PBE0-D3(BJ)": 387.6, "r²SCAN-D4": 359.3, "ωB97M(2)": 357.9, "CCSD(T)": 341.5}, "agreement": "The 5 values agree on its sign. They span 46 kJ/mol, or 13% of ωB97M-V's.", "its_parts_kJ_per_mol": {"ωB97M-V electronic energy": 354.4, "spin–orbit shift": -0.3, "PBE0-D3(BJ) zero-point energy": -20.4, "heating to 298 K": 12.4}, "PBE0-D3(BJ)_entropy_at_298_K_J_per_mol_K": 316, "ωB97M-V_Gibbs_energy_at_1_bar_kJ_per_mol": {"298 K": 252, "500 K": 192, "700 K": 135}, "D3(BJ)_dispersion's_part_of_PBE0's_value_kJ_per_mol": 65.8}, "ceilings_on_the_rate": {"method": "A rough ceiling, as no path was searched: the equilibrium constant, times the rate at which the two products would rejoin if every collision of hard spheres 5 Å across did so, and at most kT/h. A barrier to rejoining, a change of spin or the need to line up makes the real rate lower, perhaps by powers of ten. It's the forward rate alone, in the high-pressure limit, so a small molecule at a reactor's pressure can be far slower, and a surface far faster. The rates aren't checked against measurements, and an error of 10 kJ/mol changes one 8-fold at 300 °C. The methods share their entropies, whose error can be tenfold too, and isn't in the spread.", "200 °C": {"log10_of_the_rate_per_s": {"ωB97M-V": -12.9, "PBE0-D3(BJ)": -17.4, "r²SCAN-D4": -14.3, "ωB97M(2)": -14.2, "CCSD(T)": -12.4}, "spread_across_methods_in_powers_of_ten": 5.1, "in_ωB97M-V": {"set_by": "the products' parting", "ΔH_kJ_per_mol": 347, "log10_of_the_prefactor_of_exp(−ΔH/RT)_per_s": 25.4}}, "300 °C": {"log10_of_the_rate_per_s": {"ωB97M-V": -6.4, "PBE0-D3(BJ)": -10.2, "r²SCAN-D4": -7.6, "ωB97M(2)": -7.5, "CCSD(T)": -6.0}, "spread_across_methods_in_powers_of_ten": 4.2, "in_ωB97M-V": {"set_by": "the products' parting", "ΔH_kJ_per_mol": 346, "log10_of_the_prefactor_of_exp(−ΔH/RT)_per_s": 25.1}}, "400 °C": {"log10_of_the_rate_per_s": {"ωB97M-V": -1.9, "PBE0-D3(BJ)": -5.1, "r²SCAN-D4": -2.9, "ωB97M(2)": -2.8, "CCSD(T)": -1.6}, "spread_across_methods_in_powers_of_ten": 3.6, "in_ωB97M-V": {"set_by": "the products' parting", "ΔH_kJ_per_mol": 345, "log10_of_the_prefactor_of_exp(−ΔH/RT)_per_s": 24.9}}}, "species": [{"species": "[La(SiH3)3]2", "name": "tris(silyl)lanthanum dimer", "formula": "H18La2Si6", "spin": "singlet", "starts_relaxed": {"by the learned potential": 56, "by DFT, until clearly higher": 3}, "in_PBE0-D3(BJ)": {"bonds_to_the_centre": [{"ligand": "SiH3", "count": 2, "distances_Å": {"La–Si": 2.897}, "bond_order": 0.61, "relaxed_force_constant_N_per_m": 85, "ligand's_intrinsic_charge_e": -0.14}, {"ligand": "SiH3", "count": 3, "binds": "bridging", "distances_Å": {"La–Si": [2.959, 3.052]}, "sum_of_those_bonds'_orders": 0.97, "ligand's_intrinsic_charge_e": -0.18}, {"ligand": "SiH3", "count": 1, "binds": "bridging", "distances_Å": {"La–Si": [2.955, 3.036]}, "sum_of_those_bonds'_orders": 0.98, "ligand's_intrinsic_charge_e": -0.18}], "angles_degrees": {"Si–La–Si": [59, 60, 63, 65, 71, 72, 104, 105, 130, 132]}, "distance_between_the_centres_Å": 3.676, "bond_order_between_the_centres": 0.44, "centre's_charge_e": {"intrinsic": 0.51, "Bader": 1.52}, "dipole_moment_D": 0.1, "highest_filled_level_eV": -5.64, "orbital_gap_eV": 3.52, "zero_point_energy_kJ_per_mol": 375.2, "entropy_at_298_K_J_per_mol_K": 618, "strongest_harmonic_infrared_bands_[cm⁻¹,km/mol]": [[890, 355], [904, 1154], [1691, 937], [2149, 396], [2155, 542]], "atoms_Å": "La 0.000 0.000 0.000; Si -1.088 0.697 2.593; H -2.175 -0.013 3.339; H -1.852 1.246 1.358; H -0.842 1.935 3.396; Si 1.824 0.717 2.218; H 1.759 0.376 3.676; H 2.178 2.175 2.190; H 3.315 0.195 1.988; Si 0.041 -1.935 2.232; H -1.186 -2.798 2.205; H 0.335 -1.744 3.691; H 1.077 -3.137 2.010; La 2.888 -1.947 1.177; Si 3.927 -2.715 -1.415; H 5.011 -2.042 -2.196; H 4.698 -3.253 -0.180; H 3.646 -3.968 -2.184; Si 1.053 -2.663 -1.030; H 1.109 -2.328 -2.491; H 0.700 -4.120 -0.992; H -0.440 -2.139 -0.798; Si 2.853 -0.022 -1.067; H 4.082 0.839 -1.050; H 2.553 -0.222 -2.522; H 1.822 1.181 -0.847"}}, {"species": "La(SiH3)3", "name": "tris(silyl)lanthanum", "formula": "H9LaSi3", "spin": "singlet", "starts_relaxed": {"by the learned potential": 16, "by DFT, until clearly higher": 1}, "in_PBE0-D3(BJ)": {"bonds_to_the_centre": [{"ligand": "SiH3", "count": 2, "distances_Å": {"La–Si": 3.023}, "bond_order": 0.89, "relaxed_force_constant_N_per_m": 75, "ligand's_intrinsic_charge_e": -0.36}, {"ligand": "SiH3", "count": 1, "distances_Å": {"La–Si": 2.87}, "bond_order": 0.93, "relaxed_force_constant_N_per_m": 109, "ligand's_intrinsic_charge_e": -0.27}], "angles_degrees": {"Si–La–Si": [118, 119]}, "centre's_charge_e": {"intrinsic": 0.99, "Bader": 1.73}, "dipole_moment_D": 2.13, "highest_filled_level_eV": -6.35, "orbital_gap_eV": 3.75, "zero_point_energy_kJ_per_mol": 177.4, "entropy_at_298_K_J_per_mol_K": 467, "strongest_harmonic_infrared_bands_[cm⁻¹,km/mol]": [[822, 543], [840, 262], [1735, 295], [2117, 261], [2149, 356]], "atoms_Å": "La 0.000 0.000 0.000; Si 0.947 -1.200 -2.608; H 2.051 -2.212 -2.523; H 1.486 -0.137 -3.525; H -0.129 -1.865 -3.414; Si -2.750 0.783 0.247; H -3.392 1.391 1.455; H -3.666 1.124 -0.888; H -1.600 1.841 -0.008; Si 1.578 -0.630 2.500; H 2.176 0.618 3.090; H 0.761 -1.205 3.620; H 2.740 -1.564 2.348"}}], "notes_on_the_results": {"doubts": ["In PBE0-D3(BJ), [La(SiH3)3]2 has a rearranged form, with 2 Si–Si bonds formed, that is about 8 kJ/mol lower. The values are for the intact form."], "remarks": ["The dimer is bridged by 4 SiH3."]}, "run_times": ["search over shapes, conformers and spins, with the learned potential OrbMol-v2, 2 runs (13 to 26 atoms): 34 to 274 s each on 4 vCPUs (AMD EPYC).", "PBE0-D3(BJ) relaxations and vibrations, in the DFT code (26 atoms): 2,264 s on 16 vCPUs (AMD EPYC).", "single points in four functionals, with PBE0's charges and bond orders, in the DFT code (26 atoms): 353 s on 16 vCPUs (AMD EPYC).", "PBE0-D3(BJ) relaxations and vibrations, in the DFT code (13 atoms): 256 s on 8 vCPUs (AMD EPYC).", "single points in four functionals, with PBE0's charges and bond orders, in the DFT code (13 atoms): 222 s on 8 vCPUs (AMD EPYC).", "PBE0 single points without and with spin–orbit coupling, in the DFT code (26 atoms): 32 s on 16 vCPUs (AMD EPYC).", "CCSD(T) in a triple-zeta basis, and MP2 in a quadruple-zeta one, in the DFT code (26 atoms): 70 s on one H200.", "PBE0 single points without and with spin–orbit coupling, in the DFT code (13 atoms): 25 s on 4 vCPUs (AMD EPYC).", "CCSD(T) in a triple-zeta basis, and MP2 in a quadruple-zeta one, in the DFT code (13 atoms): 125 s on 16 vCPUs (Intel Xeon)."]}